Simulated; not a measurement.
{"material": "amorphous SiO₂/largely crystalline HfO₂ with an oxide layer of 75% Pm and 25% Sn", "family": "dipole layers between amorphous silica and largely crystalline hafnia", "design": {"dopant": "Sn", "codopant": "Pm", "share": 75}, "added_cations_1e14_per_cm2": {"Pm": 5.44, "Sn": 1.81}, "method": "Learned potentials made this structure. NEP89 quenched the two films, and PET-MAD relaxed them, and then, with every mass set to 25 u, melted the middle of the stack at 5000 K, held it at 3200 K for 4.5 ps, cooled it to 1400 K in 9 ps and then to 100 K, and relaxed it. r²SCAN in our DFT code at 500 eV (PAW, Γ point, dipole correction) then relaxed it for up to 12 steps, towards 0.12 eV/Å. Atoms tagged 0 stayed where the potentials put them, and those tagged 2 moved as one body. The undoped stacks' and crystalline oxides' values were calculated beforehand in our DFT code, with the same PAW files. A threshold shift is the vacuum step of a blank, which is the same stack with a layer of HfO₂, less this stack's. The learned potential is poor for open 4f shells, so it melted La in place of Pm, and only the DFT relaxation tells the two apart. There Pm is trivalent, with its 4f electrons held in the core, so their levels are left out of the gap.", "check_against_measurements": "This method missed its check: for six elements, differences between mean shifts were 0.32 V off, where 0.25 was allowed and predicting no change gives 0.44. That supports a large change's direction, and not its size. The other quantities are unchecked. No measured shift was compared for Pm. No measured shift was compared for Sn.", "limits": "There is no silicon channel, gate metal or fixed charge, and the layer was put at the interface by hand. The potentials have no explicit long-range electrostatics. PET-MAD's energies favour large dipoles more than r²SCAN's do, so it probably exaggerates differences between layers. The slab's free faces can set its gap. The melt's height is fixed by an assumed volume for each oxide, which the added thickness mostly repeats.", "note": "This is one small glass. Its step scatters from glass to glass by 0.6 to 1.2 V, depending on the layer, so only the mean of many is a prediction. A state's shares are as our DFT code divides it among the atoms, and another division would give other shares.", "caution": "Some of these results are doubtful; see the notes after them.", "zero_of_the_shifts": "The blank only adds HfO₂ to HfO₂, which should shift nothing, yet its vacuum step lies 0.26 ± 0.05 V from that of the stack with no layer, for an unknown cause. So the zero of these shifts is unsure by about that much, and those from the blank were mostly more negative than the measured ones.", "threshold_shift_of_all_cells_V": {"mean": -0.425, "standard_error": 0.08, "cells": 123, "mean_from_the_stack_with_no_layer": -0.168}, "r2SCAN": {"vacuum_step_hafnia_less_silica_eV": -1.861, "slab_gap_eV": 3.796, "highest_filled_state_shares": {"O": 0.95, "Si": 0.0, "Hf": 0.03, "Pm": 0.02, "Sn": 0.01}, "lowest_empty_state_shares": {"O": 0.6, "Si": 0.01, "Hf": 0.14, "Pm": 0.04, "Sn": 0.2}, "threshold_shift_V": 0.036, "largest_force_left_eV_per_angstrom": 0.628, "dopants": {"Pm": {"effective_coordination_number": 5.26, "oxygen_bond_angstrom": 2.364, "share_of_its_oxygens_on_Si": 0.35, "share_of_its_oxygens_on_Hf": 0.58}, "Sn": {"effective_coordination_number": 5.6, "oxygen_bond_angstrom": 2.077, "share_of_its_oxygens_on_Si": 0.0, "share_of_its_oxygens_on_Hf": 0.83}}, "Si_O_Si_bridges": 45, "oxygens_on_one_Si": 6, "O_O_bonds": 0}, "structure_from_the_learned_potentials": {"cell_angstrom": [10.5, 10.5, 29.0], "elements": "O Si O O O O O O Si Si O O O Si O O O Si O O Si O O O Si Si O Si Si Si Si O O O O O O Si Si O Si O Si O O O O O Si Si O O O Si O O O Si O O Si O Si O O Si Si O O O O O Hf O O O Hf O O O O O O O O O Hf O Hf O O O O O O O Hf O O O O O Hf O Hf O O O Hf O Hf Hf Hf O O O Hf O Hf Hf O O O Hf Hf O Hf O Hf O O Hf O O O Hf O Hf Hf Hf O Hf O O O O Pm O O O Sn Pm Pm O Pm O O O Sn O Pm O Pm O O", "tags": "110000110001111101010001101100011000100010010101110001001001010101101000212111222211222212122122111221111212222212121111211221222122111112122111111111111111111111111", "positions_angstrom": [[1.046, 5.414, 10.96], [0.801, 1.083, 9.094], [7.84, 9.416, 5.507], [8.157, 5.403, 7.296], [1.144, 0.239, 5.753], [3.814, 4.537, 5.494], [5.338, 10.388, 12.15], [6.985, 0.942, 9.505], [5.002, 1.686, 6.029], [2.759, 5.348, 6.457], [5.724, 2.92, 5.283], [3.61, 6.521, 16.282], [4.646, 10.336, 9.623], [4.689, 9.434, 11.016], [3.639, 2.347, 15.902], [6.201, 5.712, 12.319], [7.448, 3.324, 8.804], [9.934, 5.538, 11.056], [1.737, 1.59, 7.876], [3.156, 9.124, 11.5], [8.158, 5.497, 5.668], [0.932, 2.723, 5.555], [3.029, 6.828, 5.875], [9.301, 5.102, 9.634], [9.651, 8.556, 11.602], [9.995, 9.21, 8.559], [9.7, 8.634, 9.994], [1.265, 2.308, 11.773], [6.322, 9.556, 6.073], [4.019, 7.942, 6.491], [8.679, 4.283, 8.346], [5.376, 5.651, 9.797], [9.574, 6.936, 11.791], [1.177, 5.092, 6.355], [6.14, 9.698, 7.691], [0.122, 8.522, 5.51], [2.138, 0.964, 12.172], [4.744, 5.787, 8.353], [5.435, 4.437, 5.738], [9.903, 0.354, 8.608], [5.157, 6.31, 11.277], [5.652, 0.36, 5.412], [0.051, 3.935, 6.133], [1.775, 5.593, 13.527], [9.838, 3.474, 7.528], [5.732, 2.782, 10.923], [8.956, 8.503, 7.546], [1.565, 10.415, 9.923], [1.822, 9.986, 11.444], [7.095, 2.432, 10.152], [4.578, 7.365, 7.927], [5.369, 8.294, 5.659], [9.338, 4.465, 5.179], [9.006, 3.034, 12.58], [8.583, 6.984, 5.268], [2.973, 9.179, 6.4], [0.7, 2.261, 10.242], [1.333, 9.26, 6.357], [5.412, 1.902, 7.574], [2.382, 3.483, 12.026], [9.041, 8.372, 5.925], [5.326, 7.937, 11.034], [1.845, 1.586, 6.256], [8.314, 3.086, 14.022], [5.596, 4.886, 7.3], [2.223, 5.183, 12.072], [5.742, 0.51, 8.58], [3.397, 1.702, 5.846], [0.58, 9.212, 12.106], [3.217, 5.222, 8.039], [0.969, 8.95, 7.914], [6.674, 5.241, 5.039], [6.459, 7.804, 23.535], [1.479, 4.806, 17.856], [10.415, 6.066, 23.908], [1.728, 7.558, 18.239], [8.08, 9.407, 18.655], [9.295, 2.624, 20.257], [2.357, 9.562, 23.955], [5.162, 9.553, 23.904], [2.675, 4.306, 22.131], [10.456, 4.317, 21.945], [6.855, 6.211, 16.694], [9.22, 10.344, 14.969], [2.358, 6.056, 23.949], [7.931, 0.807, 22.144], [6.457, 0.805, 23.531], [7.603, 9.558, 23.961], [0.263, 4.438, 19.702], [10.462, 0.808, 21.948], [4.438, 7.824, 18.206], [10.407, 2.569, 23.899], [2.681, 0.807, 22.14], [7.681, 9.021, 16.686], [5.212, 7.798, 21.946], [7.934, 7.811, 22.15], [5.217, 1.238, 16.316], [1.484, 6.003, 20.142], [6.323, 2.303, 19.814], [5.205, 4.303, 21.938], [2.351, 2.561, 23.95], [1.059, 1.069, 17.495], [4.86, 0.839, 19.851], [6.95, 2.087, 17.04], [2.222, 2.824, 17.335], [10.464, 7.823, 21.955], [10.491, 2.344, 12.767], [7.928, 4.313, 22.138], [3.796, 6.056, 22.422], [7.598, 2.558, 23.95], [9.046, 6.061, 22.434], [1.208, 4.31, 23.528], [5.352, 7.583, 16.278], [5.211, 0.8, 21.943], [1.184, 9.714, 19.529], [5.16, 6.049, 23.9], [5.353, 8.065, 19.903], [9.27, 9.433, 20.283], [0.355, 7.796, 19.777], [8.135, 6.051, 18.256], [5.156, 2.556, 23.897], [4.916, 9.675, 16.1], [5.859, 1.337, 14.412], [1.213, 7.811, 23.538], [1.208, 0.81, 23.533], [4.357, 6.093, 20.18], [3.797, 9.557, 22.427], [7.603, 6.054, 23.959], [9.041, 2.562, 22.425], [6.317, 9.944, 19.38], [10.413, 9.569, 23.919], [3.792, 2.557, 22.42], [3.893, 2.555, 20.386], [8.274, 2.374, 11.299], [3.977, 9.546, 20.344], [7.898, 2.753, 18.707], [9.379, 6.073, 20.112], [6.453, 4.306, 23.526], [0.185, 0.95, 19.555], [9.05, 9.562, 22.439], [2.682, 7.809, 22.143], [5.132, 4.091, 19.839], [1.276, 2.675, 19.415], [7.157, 7.542, 19.242], [9.268, 4.26, 18.069], [6.155, 7.611, 14.456], [2.493, 9.563, 17.407], [1.029, 8.558, 15.844], [9.535, 7.815, 18.08], [9.402, 6.762, 15.207], [3.03, 6.07, 18.457], [9.64, 1.9, 15.798], [6.916, 9.762, 13.919], [9.285, 4.595, 12.221], [7.59, 5.78, 14.106], [3.934, 4.222, 18.253], [6.922, 4.636, 19.072], [3.623, 5.852, 11.653], [9.565, 8.617, 15.927], [4.003, 1.006, 18.074], [4.638, 2.086, 12.697], [8.986, 0.842, 18.34], [1.27, 6.003, 15.634], [8.419, 9.179, 12.35], [0.936, 3.283, 15.885]]}, "structure_after_r2SCAN": {"cell_angstrom": [10.5, 10.5, 29.0], "elements": "O Si O O O O O O Si Si O O O Si O O O Si O O Si O O O Si Si O Si Si Si Si O O O O O O Si Si O Si O Si O O O O O Si Si O O O Si O O O Si O O Si O Si O O Si Si O O O O O Hf O O O Hf O O O O O O O O O Hf O Hf O O O O O O O Hf O O O O O Hf O Hf O O O Hf O Hf Hf Hf O O O Hf O Hf Hf O O O Hf Hf O Hf O Hf O O Hf O O O Hf O Hf Hf Hf O Hf O O O O Pm O O O Sn Pm Pm O Pm O O O Sn O Pm O Pm O O", "tags": "110000110001111101010001101100011000100010010101110001001001010101101000212111222211222212122122111221111212222212121111211221222122111112122111111111111111111111111", "positions_angstrom": [[1.188, 5.258, 10.643], [0.797, 1.091, 9.086], [7.84, 9.416, 5.507], [8.157, 5.403, 7.296], [1.144, 0.239, 5.753], [3.814, 4.537, 5.494], [5.383, 10.468, 12.074], [6.954, 0.959, 9.535], [5.002, 1.686, 6.029], [2.759, 5.348, 6.457], [5.724, 2.92, 5.283], [3.654, 6.901, 15.723], [4.618, 10.34, 9.592], [4.714, 9.464, 11.001], [3.849, 2.731, 15.192], [6.251, 5.754, 12.244], [7.448, 3.324, 8.804], [10.102, 5.485, 10.88], [1.737, 1.59, 7.876], [3.187, 9.18, 11.527], [8.158, 5.497, 5.668], [0.932, 2.723, 5.555], [3.029, 6.828, 5.875], [9.333, 5.192, 9.513], [9.786, 8.494, 11.606], [9.995, 9.21, 8.559], [9.596, 8.757, 10.036], [1.276, 2.368, 11.727], [6.322, 9.556, 6.073], [4.019, 7.942, 6.491], [8.679, 4.283, 8.346], [5.433, 5.667, 9.762], [9.933, 6.896, 11.641], [1.177, 5.092, 6.355], [6.14, 9.698, 7.691], [0.122, 8.522, 5.51], [2.152, 1.029, 12.151], [4.744, 5.787, 8.353], [5.435, 4.437, 5.738], [9.903, 0.354, 8.608], [5.203, 6.345, 11.22], [5.652, 0.36, 5.412], [0.051, 3.935, 6.133], [1.627, 5.772, 13.203], [9.838, 3.474, 7.528], [5.65, 2.875, 10.832], [8.956, 8.503, 7.546], [1.573, 10.428, 9.915], [1.865, 10.048, 11.44], [7.042, 2.467, 10.163], [4.578, 7.365, 7.927], [5.369, 8.294, 5.659], [9.338, 4.465, 5.179], [9.003, 3.163, 12.536], [8.583, 6.984, 5.268], [2.973, 9.179, 6.4], [0.692, 2.285, 10.21], [1.333, 9.26, 6.357], [5.412, 1.902, 7.574], [2.431, 3.508, 11.982], [9.041, 8.372, 5.925], [5.335, 7.969, 10.963], [1.845, 1.586, 6.256], [8.502, 3.336, 14.032], [5.596, 4.886, 7.3], [2.261, 5.202, 11.892], [5.734, 0.517, 8.576], [3.397, 1.702, 5.846], [0.615, 9.287, 12.103], [3.217, 5.222, 8.039], [0.969, 8.95, 7.914], [6.674, 5.241, 5.039], [6.689, 8.346, 22.892], [1.703, 5.249, 17.344], [10.646, 6.608, 23.266], [1.864, 7.993, 17.624], [8.279, 9.986, 17.955], [9.514, 3.152, 19.632], [2.587, 10.104, 23.313], [5.392, 10.095, 23.262], [2.906, 4.848, 21.489], [10.686, 4.86, 21.302], [6.916, 6.67, 16.008], [9.521, 10.803, 14.427], [2.588, 6.598, 23.307], [8.162, 1.35, 21.502], [6.688, 1.347, 22.889], [7.834, 10.1, 23.319], [0.45, 4.923, 19.074], [10.693, 1.351, 21.306], [4.538, 8.298, 17.628], [10.638, 3.111, 23.256], [2.912, 1.349, 21.498], [7.871, 9.519, 15.976], [5.443, 8.341, 21.304], [8.164, 8.354, 21.508], [5.357, 1.633, 15.841], [1.7, 6.507, 19.577], [6.591, 2.892, 19.347], [5.435, 4.846, 21.296], [2.582, 3.103, 23.308], [1.343, 1.473, 16.903], [5.109, 1.404, 19.23], [6.969, 2.459, 16.692], [2.517, 3.242, 16.799], [10.694, 8.365, 21.313], [10.505, 2.441, 12.71], [8.158, 4.855, 21.496], [4.026, 6.598, 21.779], [7.829, 3.1, 23.308], [9.276, 6.604, 21.792], [1.438, 4.852, 22.886], [5.363, 7.96, 15.681], [5.441, 1.342, 21.301], [1.423, 10.185, 18.93], [5.391, 6.591, 23.258], [5.59, 8.607, 19.245], [9.451, 10.054, 19.636], [0.545, 8.295, 19.163], [8.406, 6.61, 17.431], [5.387, 3.099, 23.255], [5.019, 10.09, 15.612], [6.148, 1.71, 13.999], [1.444, 8.354, 22.896], [1.439, 1.352, 22.89], [4.585, 6.624, 19.578], [4.028, 10.099, 21.784], [7.834, 6.597, 23.317], [9.272, 3.104, 21.782], [6.506, 10.482, 18.67], [10.644, 10.112, 23.277], [4.022, 3.1, 21.778], [4.133, 3.112, 19.748], [8.187, 2.385, 11.362], [4.235, 10.101, 19.712], [8.089, 3.309, 18.117], [9.6, 6.616, 19.394], [6.684, 4.848, 22.884], [0.4, 1.409, 18.947], [9.28, 10.104, 21.796], [2.913, 8.351, 21.501], [5.408, 4.645, 19.208], [1.479, 3.136, 18.817], [7.36, 8.077, 18.471], [9.49, 4.747, 17.428], [6.172, 8.126, 13.897], [2.663, 9.99, 16.871], [1.3, 8.976, 15.25], [9.754, 8.499, 17.483], [9.555, 7.067, 15.264], [3.199, 6.546, 17.94], [10.025, 2.271, 15.404], [7.142, 10.196, 13.723], [9.34, 4.64, 12.015], [7.763, 6.528, 13.683], [4.17, 4.733, 17.642], [7.148, 5.188, 18.335], [3.674, 5.877, 11.581], [9.852, 9.079, 15.361], [4.067, 1.544, 17.52], [4.555, 2.141, 12.564], [9.255, 1.403, 17.64], [1.399, 6.369, 15.274], [8.59, 8.705, 12.644], [1.241, 3.741, 15.398]]}, "notes_on_the_results": {"known_limit": "Where our DFT code holds a lanthanide's 4f shell in the core, it uses pslibrary's PAW files with an added f projector. That projector was set by agreement with VASP, so a repeat in VASP isn't wholly independent. "}, "run_times": ["melt and quench of 2 cells with the learned potential PET-MAD, 64 runs (165 atoms): 2,199 to 6,314 s each on 4 vCPUs (AMD EPYC, Intel Xeon).", "r²SCAN relaxation in our DFT code, 126 runs (165 atoms): 157 to 1,215 s each on 16 vCPUs (AMD EPYC, Intel Xeon).", "HSE06 single point in our DFT code, 4 runs (165 atoms): 413 to 1,012 s each on 16 vCPUs (AMD EPYC, Intel Xeon)."]}